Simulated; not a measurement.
{"formula": "Sr2NiRhO6", "space_group": "I4/m", "property": "relaxed structure and formation energy", "method": {"name": "r²SCAN+U (U = 2.4 eV on Ni)", "program": "dft", "known_error": "On oxides and halides with a U in our tests, it missed measured formation enthalpies by 0.03 eV per atom and volumes by 1% on average. Its competing phases and elements may have used any of our builds. Put on one zero, their energies agreed within 0.13 meV per atom in nine of ten, but about one magnetic run in fifty ended in another state."}, "notes": ["A learned potential took the relaxation's first steps, and DFT finished it. No distortion of lower symmetry was looked for, except any that an order of spins or orbitals brings, so the crystal may be unstable against one.", "The hull is built from a list of measured and predicted phases of these elements, in the same method. Most of those were relaxed by a learned potential and then loosely by DFT, which in a few left the potential's cell as it was.", "The energies of the metals with a U, and of O₂, F₂ and Cl₂, each have a shift that is fitted to measured formation enthalpies.", "A label such as O1 counts that element's sites, in the structure's order.", "The formation energy is relative to fcc Sr (ferromagnetic in r²SCAN, unlike the real metal; the moments lower that metal by about 8 meV per Sr atom), Ni's fitted energy, fcc Rh and O₂'s fitted energy.", "Our list of phases has no other structure of this formula, so none was compared.", "Its gap is called direct or indirect in the zone of the magnetic cell, which is 4 times as large as the crystal's primitive cell and folds its bands.", "The calculation leaves out spin–orbit coupling, which is strong on Rh, and can change or remove the moments, and with them the order and any gap.", "r²SCAN+U can choose the wrong magnetic order, or give one to a crystal that really has none."], "caution": "Some of these results are doubtful; see the notes after them.", "values": {"formation_energy_eV_per_atom": -1.909, "energy_above_hull_meV_per_atom": 0, "band_gap_eV": 0.6, "gap_is_direct": true, "least_direct_gap_eV": 0.6, "density_g_per_cm3": 5.99, "volume_Å3_per_atom": 12.0, "magnetic_order": "antiferromagnetic", "kind_of_order_is_decided_in_this_method": true, "net_moment_μB_per_formula_unit": 0.0, "dimensions_of_bonding": 3, "is_polar": false, "nearest_neighbours_Å": {"Rh–O": 1.92, "Ni–O": 2.01, "Sr–O": 2.57}, "neighbours": {"Sr": "12 O (4 at 2.57, 4 at 2.75 and 4 at 3.01 Å) [SrO₁₂ cuboctahedron]", "Ni": "6 O (4 at 2.01 and 2 at 2.04 Å) [NiO₆ octahedron]", "Rh": "6 O (4 at 1.92 and 2 at 1.93 Å) [RhO₆ octahedron]", "O1": "1 Rh at 1.93 Å, 1 Ni at 2.04 Å (Rh–O–Ni 180°) and 4 Sr at 2.75 Å", "O2": "1 Rh at 1.92 Å, 1 Ni at 2.01 Å (Rh–O–Ni 162°) and 4 Sr (2 at 2.57 and 2 at 3.01 Å)"}, "shortest_distances_of_other_pairs_Å": {"Sr–Ni": 3.39, "Sr–Rh": 3.39, "Sr–Sr": 3.89, "Ni–Rh": 3.89}, "lowest_mixture_of_other_formulas": [{"formula": "SrNiO3", "space_group": "Pnma", "share_of_atoms": 0.5, "formation_energy_eV_per_atom": -1.87, "structure_is_from": "our own calculations"}, {"formula": "SrRhO3", "space_group": "Cmcm", "share_of_atoms": 0.5, "formation_energy_eV_per_atom": -1.942, "structure_is_by_analogy": true}], "energy_above_that_mixture_meV_per_atom": -3}, "structure": {"cell": {"a": 5.5, "c": 7.932}, "sites": [["Sr", "4d", 0, 0.5, 0.25], ["Ni", "2a", 0, 0, 0], ["Rh", "2b", 0, 0, 0.5], ["O", "4e", 0, 0, 0.257], ["O", "8h", 0.2156, 0.2962, 0]], "relaxed_in": "r²SCAN+U (U = 2.4 eV on Ni)", "before_relaxation": {"source": "a calculated one from the Alexandria database", "space_group": "I4/m", "cell": {"a": 5.562, "c": 8.095}, "sites": [["Sr", "4d", 0, 0.5, 0.25], ["Ni", "2a", 0, 0, 0], ["Rh", "2b", 0, 0, 0.5], ["O", "4e", 0, 0, 0.2567], ["O", "8h", 0.2092, 0.302, 0]]}}, "notes_on_the_results": {"notes": ["Through its 12 O, Sr shares faces with 6 Sr, 4 Ni and 4 Rh, and corners with 12 Sr. Through its 6 O, Ni shares faces with 8 Sr, and corners with 6 Rh. Through its 6 O, Rh shares faces with 8 Sr, and corners with 6 Ni.", "In its magnetic order, a distortion shifts atoms by up to 0.04 Å, which is averaged out in the structure that is given. Before that averaging, Rh has 6 O at 1.91 to 1.94 Å.", "Occupations of the d shells' natural orbitals, out of 1 for each spin, with U = 2.4 eV on Ni: Ni, majority 1.00 × 2, 0.99, 0.97 × 2 and minority 0.98 × 3, 0.17, 0.15.", "The crystal has moments on Rh, which has no U, and in our tests on such compounds the gap in r²SCAN+U was typically a third of HSE06's."]}, "run_times": {"relaxation_and_ground_state": ["The learned potential PET-OMat, first guess at the structure, which DFT may not use (10 atoms): 9 s on 4 vCPUs (AMD EPYC).", "r²SCAN+U single point, 10 runs: from 7 s (10 atoms, 144 k-points, light settings) to 18 s (10 atoms, 300 k-points, spin-polarised) on 4 vCPUs (AMD EPYC), summing to 1.9 min.", "r²SCAN+U single point, 8 runs (spin-polarised): from 9 s (20 atoms, 72 k-points, light settings) to 57 s (20 atoms, 256 k-points) on 16 vCPUs (AMD EPYC), summing to 3.6 min.", "r²SCAN+U search for the lowest filling of the orbitals (10 atoms, 3×3×3 k-mesh, spin-polarised, light settings): 13 s on 4 vCPUs (AMD EPYC).", "r²SCAN+U relaxation, 4 runs: from 7 s (10 atoms, 7×7×7 k-mesh, 5 steps) to 76 s (20 atoms, 96 k-points, spin-polarised, 13 steps) on 16 vCPUs (AMD EPYC), summing to 2.3 min.", "r²SCAN+U relaxation (10 atoms, 144 k-points, 7 steps): 15 s on 4 vCPUs (AMD EPYC).", "r²SCAN+U single point with band energies, 3 runs (40 atoms, 128 k-points, spin-polarised): from 56 s (bands at 23 k-points) to 92 s (bands at 105 k-points) on 16 vCPUs (AMD EPYC), summing to 3.7 min.", "Together these used 2.7 vCPU-hours."]}}